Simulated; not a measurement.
{"formula": "FrLaS2", "space_group": "R-3m", "property": "electric field gradients and quadrupole couplings", "method": {"name": "r²SCAN+rVV10", "program": "dft", "known_error": "In our tests on 74 crystals, 83 quadrupole couplings of various elements lay typically 10% from the measured ones, and within 25% four times in five, though small ones can be far off."}, "notes": ["The gradients are for atoms at rest. Vzz is the tensor's principal value of largest size. A coupling is the size of eQVzz/h, for the isotope's tabulated quadrupole moment Q (Stone, IAEA, INDC(NDS)-0833, 2021).", "We haven't compared a gradient at Fr with measurement, so the known error doesn't cover it.", "The values leave out spin–orbit coupling.", "The remaining notes are on the crystal's structure and ground state.", "Nearly all the compounds of Fr from which the hull is built are copies of like elements' compounds, so a missing competing phase is likelier than usual.", "The gap in r²SCAN+rVV10 is typically 20 to 30% too narrow, by our tests."], "structure": {"cell": {"a": 4.32, "c": 24.57}, "sites": [["Fr", "3a", 0, 0, 0], ["La", "3b", 0, 0, 0.5], ["S", "6c", 0, 0, 0.2282]], "relaxed_in": "r²SCAN+rVV10", "starting_structure": "a guess, made by putting other elements into another crystal's structure, with its cell estimated from like compounds, by learned potentials and a fit to DFT's volumes"}, "values": {"sites": {"Fr": {"Vzz_1e21_V_per_m2": -35.9, "asymmetry": 0.0}, "La": {"Vzz_1e21_V_per_m2": 6.9, "asymmetry": 0.0, "Vzz_axis": "along c", "isotope": "139La", "quadrupole_coupling_size_MHz": 34.4, "highest_NQR_line_MHz": 7.37}, "S": {"Vzz_1e21_V_per_m2": 0.32, "asymmetry": 0.0, "isotope": "33S", "quadrupole_coupling_size_MHz": 0.54, "highest_NQR_line_MHz": 0.27}}}, "ground_state": {"method": "r²SCAN+rVV10", "program": "dft", "energy_above_hull_meV_per_atom": 0, "magnetic_order": "none"}, "run_times": {"this_property": ["r²SCAN+rVV10 single point with electric field gradients (4 atoms, 338 k-points): 21 s on 4 vCPUs (Intel Xeon)."]}}